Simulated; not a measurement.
{"formula": "HfS2", "space_group": "P6_3/mmc", "property": "point defect", "of": {"defect": "Cl on S's site"}, "method": {"name": "r²SCAN+rVV10 supercell at one k-point, searched from several starting structures in PBEsol, corrected for its size, and set against HSE06's band edges", "program": "VASP 6.6.1, with our DFT code for the band edges and the permittivity, and pydefect 0.10.1 for the correction", "known_error": "Twenty donors' levels were 0.15 eV from measured ones on average, but the seven deeper than 0.1 eV were 0.4 off and the worst 1.4; formation energies were 0.5 eV off for Schottky and Frenkel pairs, nearly all in halides, and a like calculation of neutral oxygen vacancies was 0.8 eV off."}, "notes": ["Charges from +1 to −1 were calculated, in a supercell of 54 atoms whose images lie 10.9 Å apart. There, at one mean-value k-point, away from Γ, VASP relaxed nine defect structures with PBEsol, and then, with r²SCAN+rVV10, the best at each charge that the defect held. A relaxation stops, often at its first step in the second functional, once it is predicted to gain under 4 meV more in the first or 8 meV in the second, and that gain is counted. One that runs out of steps may have up to 50 meV left. The size correction (after Kumagai and Oba) uses a static permittivity of 4 to 32 by axis.", "Only the nearest neighbours are listed, so longer bonds may be left out.", "The remaining notes are on the crystal's structure and ground state.", "The gap in r²SCAN+rVV10 is typically 20 to 30% too narrow, by our tests."], "caution": "Some of these results are doubtful; see the notes after them.", "structure": {"cell": {"a": 3.63, "c": 12.9}, "sites": [["Hf", "2a", 0, 0, 0], ["S", "4f", "1/3", "2/3", 0.1114]], "relaxed_in": "r²SCAN+rVV10", "starting_structure": "a calculated one from the Alexandria database"}, "values": {"host_band_gap_eV": 1.88, "stable_charges": [1, 0], "transition_levels": [{"charges": "+1/0", "above_valence_band_eV": 1.85, "below_conduction_band_eV": 0.03, "kind": "shallow donor"}], "formation_energy_with_fermi_level_at_valence_band_top_eV": {"+1": -1.29, "0": 0.56}, "formation_energy_with_fermi_level_in_mid_gap_eV": -0.35, "growth_for_these_energies": {"favours_the_defect": "most", "chemical_potentials_from_elements_at_0_K_eV": {"Cl": -2.18, "S": -1.61}, "in_equilibrium_with": ["solid Hf₁₃S₂₄ (structure by analogy)", "solid HfCl₄ from the Materials Project"]}}, "ground_state": {"method": "r²SCAN+rVV10", "program": "our DFT code", "energy_above_hull_meV_per_atom": 26, "magnetic_order": "none"}, "notes_on_the_results": {"notes": ["Aligned by the mean electrostatic potential, HSE06's valence-band top lies 0.31 eV below r²SCAN+rVV10's, and its conduction-band bottom 0.19 eV above r²SCAN+rVV10's, whose gap is 1.37 eV with the supercell's settings. These values leave out spin–orbit coupling, which narrows the ground state's gap by 0.03 eV. Unless it is said below, a deep level stays put while those edges move, so its depth changes by that edge's shift.", "The level (+1/0) is shallow: no deeper state of its electron was found by a search that began in PBEsol, and a hydrogen-like model with a calculated band mass of 0.52 free-electron masses binds it by roughly 0.026 eV.", "At a charge of +1, it has 3 Hf at 2.68 Å, where S had 3 Hf at 2.54 Å.", "At a charge of −1 the extra electrons spread widely from each of the search's usual starting structures that settled in PBEsol, whose conduction band lies too low. So three distorted starting structures were relaxed again at a k-point where that band lies 0.37 eV higher. None gave a settled structure with those electrons localised in the gap. A DX centre isn't ruled out.", "Cl₂ is taken as no richer than at 1000 K and 1 bar, and all else is at 0 K. With the Fermi level less than 1.29 eV above the valence-band top its energy is below zero, so it would form until it had pushed the Fermi level back.", "The remaining notes are on the crystal's structure and ground state.", "The crystal lies 26 meV per atom above another structure of this formula, in space group P-3m1."]}, "run_times": {"this_property": ["Our DFT code, r²SCAN single point, 2 runs (6 atoms): 3 s (98 k-points) and 3 s (300 k-points) on 4 vCPUs (AMD EPYC).", "Our DFT code, r²SCAN single point with band energies, 3 runs (6 atoms): from 4 s (98 k-points, bands at 35 k-points) to 8 s (192 k-points, bands at 4 k-points) on 4 vCPUs (AMD EPYC), summing to 17 s.", "Our DFT code, HSE06 single point with band energies (6 atoms, 192 k-points, bands at 1 k-point): 39 s on 16 vCPUs (AMD EPYC).", "Our DFT code, r²SCAN DFPT Γ-point phonons, permittivity and Born charges with their ground state (6 atoms, 192 k-points, 576-point k-mesh for the density and further k-points of its own for the field's response): 39 s on 16 vCPUs (AMD EPYC).", "pydefect, finite-size charge corrections, 9 runs: 2 to 3 s each on 4 vCPUs, summing to 20 s.", "Its runs, timed or not, include those on the perfect crystal, and any on an element, but not those behind its hull of competing phases."]}}